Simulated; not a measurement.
{"formula": "Ca2Rh4ZnGe3", "space_group": "P-4m2", "property": "relaxed structure and formation energy", "method": {"name": "r²SCAN", "program": "dft", "known_error": "On alloys and other crystals with few anions or none in our tests, it missed measured formation enthalpies by 0.05 eV per atom and volumes by 1.5% on average. Its competing phases and elements may have used any of our builds. Put on one zero, their energies agreed within 0.13 meV per atom in nine of ten, but about one magnetic run in fifty ended in another state."}, "notes": ["A learned potential took the relaxation's first steps, and DFT finished it. No distortion of lower symmetry was looked for, except any that an order of spins or orbitals brings, so the crystal may be unstable against one.", "The hull is built from a list of measured and predicted phases of these elements, in the same method. Most of those were relaxed by a learned potential and then loosely by DFT, which in a few left the potential's cell as it was.", "In our tests the cohesive energies of 22 transition metals missed by 0.4 eV per atom on average, and a compound carries its elements' errors in proportion.", "The states at the Fermi level are averaged over about 0.1 eV.", "A label such as Rh1 counts that element's sites, in the structure's order.", "The formation energy is relative to fcc Ca, fcc Rh, hcp Zn and diamond Ge.", "Our list of phases has no other structure of this formula, so none was compared."], "structure": {"cell": {"a": 4.19, "c": 10.082}, "sites": [["Ca", "2g", 0, 0.5, 0.2509], ["Rh", "1a", 0, 0, 0], ["Rh", "1b", 0.5, 0.5, 0], ["Rh", "2g", 0, 0.5, 0.632], ["Zn", "1c", 0.5, 0.5, 0.5], ["Ge", "1d", 0, 0, 0.5], ["Ge", "2g", 0, 0.5, 0.873]], "relaxed_in": "r²SCAN", "before_relaxation": {"source": "a calculated one from the Alexandria database", "space_group": "P-4m2", "cell": {"a": 4.226, "c": 10.18}, "sites": [["Ca", "2g", 0, 0.5, 0.2505], ["Rh", "1a", 0, 0, 0], ["Rh", "1b", 0.5, 0.5, 0], ["Rh", "2g", 0, 0.5, 0.6331], ["Zn", "1c", 0.5, 0.5, 0.5], ["Ge", "1d", 0, 0, 0.5], ["Ge", "2g", 0, 0.5, 0.8728]]}}, "values": {"formation_energy_eV_per_atom": -0.771, "energy_above_hull_meV_per_atom": 11, "cohesive_energy_eV_per_atom": 4.67, "band_gap_eV": 0.0, "states_at_fermi_level_per_eV_per_atom": 0.38, "unenhanced_sommerfeld_coefficient_mJ_per_K2_per_mol_of_atoms": 0.9, "density_g_per_cm3": 7.27, "volume_Å3_per_atom": 17.7, "magnetic_order": "none", "dimensions_of_bonding": 3, "is_polar": false, "nearest_neighbours_Å": {"Rh–Ge": 2.43, "Rh–Zn": 2.48, "Ca–Rh": 3.19}, "neighbours": {"Ca": "8 Rh (4 at 3.19 and 4 at 3.28 Å), 6 Ge (4 at 3.22 and 2 at 3.27 Å) and 2 Zn at 3.27 Å [1 more Ge at 3.81 Å]", "Rh1 and Rh2": "4 Ge at 2.46 Å, 4 Rh at 2.96 Å and 4 Ca at 3.28 Å", "Rh3": "3 Ge (1 at 2.43 and 2 at 2.48 Å), 2 Zn at 2.48 Å and 4 Ca at 3.19 Å", "Zn": "4 Rh at 2.48 Å, 4 Ge at 2.96 Å and 4 Ca at 3.27 Å [distorted cuboctahedron]", "Ge1": "4 Rh at 2.48 Å, 4 Zn at 2.96 Å and 4 Ca at 3.27 Å [distorted cuboctahedron]", "Ge2": "5 Rh (1 at 2.43 and 4 at 2.46 Å) and 4 Ca at 3.22 Å [1 more Ca at 3.81 Å]"}, "shortest_distances_of_other_pairs_Å": {"Ge–Ge": 3.92}, "lowest_mixture_of_other_formulas": [{"formula": "CaRh2Ge2", "space_group": "I4/mmm", "share_of_atoms": 0.667, "formation_energy_eV_per_atom": -0.867, "structure_is_from": "the Materials Project"}, {"formula": "CaRh2Zn3", "space_group": "P6/mmm", "share_of_atoms": 0.2, "formation_energy_eV_per_atom": -0.538, "structure_is_by_analogy": true}, {"formula": "Ca4Rh9Ge5", "space_group": "R-3m", "share_of_atoms": 0.1, "formation_energy_eV_per_atom": -0.743, "structure_is_by_analogy": true}, {"formula": "Ca2Rh3Ge", "space_group": "R-3m", "share_of_atoms": 0.033, "formation_energy_eV_per_atom": -0.68, "structure_is_from": "OQMD"}], "energy_above_that_mixture_meV_per_atom": 11}, "notes_on_the_results": {"notes": ["No lower state came from starting with parallel or opposed spins."]}, "run_times": {"relaxation_and_ground_state": ["The learned potential PET-MAD, first guess at the structure, which DFT may not use (10 atoms): 18 s on 4 vCPUs (AMD EPYC).", "r²SCAN single point, 9 runs (10 atoms): from 13 s (196 k-points, light settings) to 31 s (196 k-points, spin-polarised, light settings) on 4 vCPUs (AMD EPYC), summing to 3.0 min.", "r²SCAN single point, 3 runs (20 atoms, spin-polarised, light settings): from 17 s (98 k-points) to 36 s (108 k-points) on 16 vCPUs (AMD EPYC), summing to 71 s.", "r²SCAN relaxation (10 atoms, 256 k-points, 5 steps): 14 s on 16 vCPUs (AMD EPYC).", "r²SCAN single point with band energies (10 atoms, 256 k-points, bands at 126 k-points): 15 s on 16 vCPUs (AMD EPYC).", "Together these used 40 vCPU-minutes."]}}